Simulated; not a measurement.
{"formula": "Cs2ZrTe3", "space_group": "Cmcm", "property": "orbital make-up of the electronic states", "method": {"name": "r²SCAN+rVV10, with Löwdin's projections of the states", "program": "our DFT code", "known_error": "In our tests on 61 crystals, our DFT code and VASP agreed within 0.05 eV on a centre and 1 point on a share nine times in ten, but another choice of orbitals often changes a share by 10 to 60% of itself, and typically moves a centre by 0.1 eV, or by 0.3 for an early metal's d and 0.7 for a metal's p."}, "notes": ["Our DFT code projects the states on free atoms' orbitals, made orthogonal by Löwdin's method, and our own script averages over energy, so counts and shares are approximate.", "A shell's centre is the mean energy of the middle 80% of its filled states, over all its element's atoms, and its marks are the means around their 10% and 90% points. Its count includes its share of the bonds, so a formally empty shell has one too.", "Energies are from the valence-band top, and states are counted down to −17 eV. A shell may have gaps between its marks, so its centre is a mean and needn't be a level. Weight in a distant band can pull a mark far out, and the centre too.", "The shares of the highest filled and the lowest empty state are means over any states that are degenerate with them. Those within 0.3 eV can differ, since a flatter band nearby can outweigh that state.", "The rest of the states lies in shells that aren't named, such as most elements' outer s, or in no orbital, as between the atoms. Most metals' empty p shells aren't projected on, so their neighbours' counts and shares take in part of that weight.", "The empty d shell of Cs isn't projected on, so the other atoms' shares take in part of that weight.", "These states are calculated without spin–orbit coupling, which would split Cs 5p and Te 5p.", "The remaining notes are on the crystal's structure and ground state.", "Without spin–orbit coupling, a narrow gap in r²SCAN+rVV10 of a compound of Sb, Te, Hg or Tl can be too wide as well as too narrow."], "structure": {"cell": {"a": 13.583, "b": 10.217, "c": 7.634}, "sites": [["Cs", "8g", 0.1506, 0.1705, 0.25], ["Zr", "4c", 0, 0.582, 0.25], ["Te", "4c", 0, 0.8465, 0.25], ["Te", "8e", 0.3551, 0, 0]], "relaxed_in": "r²SCAN+rVV10", "starting_structure": "a calculated one, made by putting other elements into a structure from the Materials Project or the Crystallography Open Database and relaxing it with the learned potential PET-OMat"}, "values": {"filled_shells": {"Cs 5p": {"electrons_per_atom": 6.0, "centre_eV": -8.76, "lower_mark_eV": -9.1, "upper_mark_eV": -8.6}, "Zr 4d": {"electrons_per_atom": 2.8, "centre_eV": null, "lower_mark_eV": null, "upper_mark_eV": -1.1}, "Te 5s": {"electrons_per_atom": 1.8, "centre_eV": -10.32, "lower_mark_eV": -10.9, "upper_mark_eV": -9.1}, "Te 5p": {"electrons_per_atom": 4.8, "centre_eV": -1.74, "lower_mark_eV": -3.1, "upper_mark_eV": -0.6}}, "shares_within_0.3_eV_of_the_valence_band_top_percent": {"Te 5p": 86, "Zr 4d": 11, "the rest": 3}, "shares_within_0.3_eV_of_the_conduction_band_bottom_percent": {"Zr 4d": 79, "Te 5p": 11, "Te 5s": 1, "the rest": 10}, "shares_of_the_highest_filled_state_percent": {"Te 5p": 88, "Zr 4d": 9, "the rest": 2}, "shares_of_the_lowest_empty_state_percent": {"Zr 4d": 81, "Te 5p": 7, "Te 5s": 2, "the rest": 11}}, "ground_state": {"method": "r²SCAN+rVV10", "program": "our DFT code", "energy_above_hull_meV_per_atom": 0, "magnetic_order": "none"}, "notes_on_the_results": {"notes": ["Part of Zr 4d lies far down, among the s bands, which pull its lower mark down to −6.4 eV, and can pull its centre too, which comes out at −2.12 eV, so neither is given as a value.", "The highest energy at which Cs 5p holds most of the states is −8.48 eV, and the next band begins 4.60 eV above that."]}, "run_times": {"this_property": ["Our DFT code, r²SCAN+rVV10 single point with density of states (12 atoms, 36 k-points, 392-point k-mesh for the density of states): 48 s on 16 vCPUs (Intel Xeon)."]}}